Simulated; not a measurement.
{"series": "Guests put into the same voids of amorphous Ti₄₂C₁₇N₄₁, in which only the guest changes", "guest": "Ge", "host": "amorphous Ti₄₂C₁₇N₄₁", "what": "One extra Ge atom, put in turn into each cell's roomiest void and the roomiest that lies 4.5 Å or more from that, and the lowest way that was found out of the place in which it comes to rest. That can be the site of a host atom, which it has pushed away. These are single hops, often uphill or with neighbours moving too, and not a path across the film.", "method": "Plane-wave PAW DFT in our DFT code, in neutral cells at the host's own lattice, with a Gaussian smearing of 0.1 eV and no vibrational terms. r²SCAN relaxed the atoms to about 0.025 eV/Å, and ran climbing-image elastic bands to 0.06, at the one k-point (¼, ¼, ¼) and without the program's default test that a top has only one unstable direction. Its energies are single points with a search for lower electronic states, on a shifted 2×2×2 mesh, with a smooth cutoff centred on 510 eV, and are extrapolated to no smearing. PBEsol and RPBE have the same structures, scaled to the host's volume in that functional, with no relaxation or search of their own, so a very low barrier can come out negative. They start from r²SCAN's state, or for a foreign guest from V to Ni afresh, with a moment on it.", "search": "The learned potential PET-MAD-S 1.6 let the guest fall, up to six times, to any lower state that it found within 2 Å or behind a barrier under 0.3 eV. It then pulled it in up to 16 directions until it rested in a well 2 Å or more away, and relaxed up to six of those paths. r²SCAN ran up to four of the lowest. From r²SCAN's start, another learned potential then made bands to up to 32 points around the guest, and r²SCAN ran up to three of the lowest. Where r²SCAN met a lower start, both searches proposed again from there, for up to six rounds in all. r²SCAN's lowest band from the last start that moves the guest 1.8 Å or more is given, with any that ends in a well preferred.", "definitions": "The solution energy is the cell's with the guest, less the host's and that of an atom of the guest's element. Where the host relaxed to a lower state once the guest was taken out, that state is the reference (host_settled_by_eV). The barrier is the path's top over its start, and the top over the element is the sum of those two. Any settling of the glass along the path counts in its top and end. An element's reference is its crystal, relaxed in each functional: diamond-type Ge. A rate is (kT/h) exp(−barrier/kT), with that prefactor assumed, for a guest that is already at the start. It ignores the hop back, and so is no rate of diffusion. Neighbours lie within 0.45 Å of the sum of the two covalent radii. Charges and volumes are Bader's, and are null where the program warned of unstable basins at or beside the guest, and for Be, whose charges proved erratic. Moments are Hirshfeld's, and in a host that is otherwise no magnet a small one on the cell alone may be an artefact. atoms_near lists those within 3.6 Å of the guest, by their x, y and z from it in Å. band is at the one k-point, and gives each image's distance of the guest from its start in Å, and its energy in eV. Of the other bands, an unfinished one was usually stopped as too high, so its top is no saddle, and one to no well ends under 0.05 eV below its top. band's_warnings are the program's own codes. estimated_change_at_a_relaxed_volume_eV comes from the pressures and the bulk modulus, and isn't included in any value.", "lab_check": "This missed its check. It rests on three loose measurements of Cu's activation energy, with a mark of 25% on average. The last probably includes the energy of solution, and our mean top over the element is 58% under it. We found no value that we could use for amorphous Ta–N, Ta–Si–N, Ti–Si–N, W–N or a carbide. In 32 scored cases in metallic glasses the same barrier was on average 53% off, and too low in all. So these single hops' barriers and rates shouldn't be taken for those of long-range diffusion. No solution energy was checked.", "known_errors": "Sites differ, so in nitrides and carbides a case's mean solution energy has a standard error of about 0.24 eV (34% of its typical size), and its mean barrier one of 0.23 eV (18%). In other hosts those are 0.16 eV (26%) and 0.18 eV (16%). A missed path leaves a barrier too high, and a missed site leaves a solution energy too high and usually its barrier too low. A settling of the glass that no run exposed counts as binding, and leaves a solution energy too low. The later rounds of the search lowered the first round's top by over 0.1 eV in 161 of 791 voids. In 5% of hops the motion across the top is chiefly the host's, so the barrier of the guest's own step may differ. In 15 cases, a search twice as hard from another seed moved 90 solution energies by a mean of 0.24 eV (31% of their mean size): 22 down and 14 up by over 0.1 eV, and at worst by 2.0. It moved 88 barriers by a mean of 0.29 eV (22% of their mean size): 22 down and 24 up by over 0.1 eV, and at worst by 2.5. It moved those 15 cases' mean barriers by a mean of 0.16 eV (12% of their mean size). Going from the one k-point to the mesh moved 1309 barriers of voids and vacancies by a mean of 0.05 eV (5% of their mean size), and a 3×3×3 mesh then moved 16 voids' barriers by a mean of 0.02 eV (1% of their mean size). VASP's r²SCAN, on the same structures, differed from 23 barriers by a mean of 0.005 eV (0.5% of their mean size). The test of a top's order left 13 voids' barriers unchanged, 12 of them in metallic glasses. Three more, in trial cells of nitrides, gave no comparison, as the repeat found a lower start. No larger cell was tried.", "the_host": {"cells": "3 periodic cells with no surface, chosen from four or five for a low energy and no strong Bragg peak, though so small a cell can be partly ordered or demixed. Learned potentials quenched them from the melt (NEP89, under 1 GPa, at about 100 K/ps; PET-MAD-S 1.6 at about 800 K/ps), with springs to keep hot anions from pairing. The learned PET-MAD-S 1.6 annealed each briefly and kept whichever of 380 or more local disturbances, swaps of unlike atoms among them, lowered it, and r²SCAN relaxed it to about zero stress. Such a glass can still settle further, and a deposited film can be more porous, less pure or crystalline.", "atoms_in_a_cell": {"C": 20, "N": 50, "Ti": 50}, "in_r²SCAN_without_spin": {"density_g_cm3": 4.28, "one_cell's_rough_bulk_modulus_GPa": 150, "states_at_the_Fermi_level_per_eV_and_atom": 0.25, "mean_Bader_charges_e": {"C": -0.75, "N": -1.59, "Ti": 1.89}}}, "over_the_voids": {"solution_energy_eV": {"count": 6, "mean": {"PBEsol": 0.86, "RPBE": 1.49}, "r²SCAN's_range": [0.88, 2.02], "r²SCAN's_standard_error": 0.16, "methods'_agreement_beyond_0.05_eV": {"on_each_member's_sign": {"agree": 6, "disagree": 0}, "on_each_pair's_order": {"agree": 11, "disagree": 3, "too_close_to_tell": 1}}}, "barrier_eV": {"count": 6, "mean": {"r²SCAN": 1.07, "PBEsol": 0.92, "RPBE": 0.97}, "r²SCAN's_range": [1.52], "r²SCAN's_standard_error": 0.1, "methods'_agreement_beyond_0.05_eV": {"on_each_member's_sign": {"agree": 6, "disagree": 0}, "on_each_pair's_order": {"agree": 11, "disagree": 1, "too_close_to_tell": 3}}}, "top_over_the_element_eV": {"count": 6, "mean": {"r²SCAN": 2.42, "PBEsol": 1.77, "RPBE": 2.46}, "r²SCAN's_range": [1.89, 3.19], "r²SCAN's_standard_error": 0.18, "methods'_agreement_beyond_0.05_eV": {"on_each_member's_sign": {"agree": 6, "disagree": 0}, "on_each_pair's_order": {"agree": 10, "disagree": 3, "too_close_to_tell": 2}}}}, "voids": [{"cell": 1, "barrier_eV": {"PBEsol": 0.64, "RPBE": 0.63}, "end_over_start_eV": {"PBEsol": -0.21}, "log10_of_the_hop's_rate_per_s": {"100 °C": {"r²SCAN": 2.8, "PBEsol": 4.3, "RPBE": 4.4, "spread": 1.6}, "400 °C": {"r²SCAN": 7.5, "PBEsol": 8.4, "RPBE": 8.4, "spread": 0.9}}, "in_r²SCAN": {"start's_distance_from_the_void_Å": 1.4, "at_the_start": {"neighbours": {"C": {"count": 1, "shortest_Å": 1.91, "mean_Å": 1.91}, "N": {"count": 1, "shortest_Å": 1.9, "mean_Å": 1.9}, "Ti": {"count": 3, "shortest_Å": 2.52, "mean_Å": 2.65}}, "charge_e": 0.41, "volume_Å³": 17.9, "moment_μB": 0.0}, "host_atoms_displaced_over_1_Å_at_the_start": {"C": 1, "N": 1}, "rise_in_the_cell's_pressure_on_insertion_GPa": 1.59, "estimated_change_at_a_relaxed_volume_eV": {"solution_energy": -0.07, "barrier": -0.02}, "at_the_top": {"neighbours": {"N": {"count": 1, "shortest_Å": 1.81, "mean_Å": 1.81}, "Ti": {"count": 5, "shortest_Å": 2.45, "mean_Å": 2.83}}, "charge_e": 0.08, "volume_Å³": 19.8, "moment_μB": 0.0}, "moving_most_across_the_top": "the guest", "at_the_end": {"neighbours": {"N": {"count": 2, "shortest_Å": 1.96, "mean_Å": 1.97}, "Ti": {"count": 5, "shortest_Å": 2.64, "mean_Å": 2.86}}, "charge_e": 0.55, "volume_Å³": 15.8, "moment_μB": 0.0}, "jump_Å": 2.22, "neighbours_left_behind": 2, "other_atoms_that_moved_over_1_Å": [], "band": [[0.0, 0.0], [0.3, 0.5], [0.3, 0.27], [0.4, 0.39], [1.2, 0.79], [1.9, 0.26], [2.1, 0.13], [2.2, 0.01]], "other_bands'_tops_eV": ["0.79", "0.97 (unfinished)", "1.02 (unfinished)", "1.43 (unfinished)", "1.50 (unfinished)"], "moved_with_spin": false, "rise_in_the_cell's_pressure_from_start_to_top_GPa": 0.24}}, {"cell": 1, "solution_energy_eV": {"r²SCAN": 1.24, "PBEsol": 0.74, "RPBE": 1.3}, "barrier_eV": {"r²SCAN": 1.03, "PBEsol": 0.61, "RPBE": 0.93}, "top_over_the_element_eV": {"r²SCAN": 2.27, "RPBE": 2.23}, "end_over_start_eV": {"r²SCAN": 0.09, "PBEsol": -0.26, "RPBE": 0.0}, "log10_of_the_hop's_rate_per_s": {"100 °C": {"r²SCAN": -1.0, "PBEsol": 4.6, "RPBE": 0.3, "spread": 5.6}, "400 °C": {"r²SCAN": 5.4, "PBEsol": 8.6, "RPBE": 6.2, "spread": 3.2}}, "host_settled_by_eV": {"r²SCAN": 0.27}, "in_r²SCAN": {"start's_distance_from_the_void_Å": 0.8, "at_the_start": {"neighbours": {"C": {"count": 2, "shortest_Å": 2.21, "mean_Å": 2.22}, "N": {"count": 1, "shortest_Å": 1.92, "mean_Å": 1.92}, "Ti": {"count": 5, "shortest_Å": 2.51, "mean_Å": 2.77}}, "charge_e": 0.38, "volume_Å³": 16.2, "moment_μB": 0.0}, "host_atoms_displaced_over_1_Å_at_the_start": {"N": 1}, "rise_in_the_cell's_pressure_on_insertion_GPa": 1.01, "estimated_change_at_a_relaxed_volume_eV": {"solution_energy": -0.03, "barrier": 0.01}, "at_the_top": {"neighbours": {"C": {"count": 1, "shortest_Å": 2.03, "mean_Å": 2.03}, "N": {"count": 3, "shortest_Å": 1.89, "mean_Å": 1.94}, "Ti": {"count": 5, "shortest_Å": 2.65, "mean_Å": 2.8}}, "charge_e": 1.51, "volume_Å³": 11.1, "moment_μB": 0.0, "atoms_near": "N 0.07 -1.87 -0.25; N -1.36 -0.17 1.39; N 0.65 1.78 0.55; C -0.08 0.74 -1.89; Ti -0.92 -1.23 -2.16; Ti -0.93 1.83 1.73; Ti 1.86 1.71 -1.10; N -2.59 -0.46 -1.05; Ti -0.87 -2.05 1.87; N 0.01 2.01 -2.20; Ti 1.96 -1.82 -1.34; C 2.72 -1.74 0.64; C 2.35 -1.31 1.92; Ti 2.23 1.70 1.83; N 0.80 1.23 3.09; N -2.54 2.30 0.46; Ti -3.36 -0.84 0.89"}, "moving_most_across_the_top": "the guest", "at_the_end": {"neighbours": {"C": {"count": 1, "shortest_Å": 1.99, "mean_Å": 1.99}, "N": {"count": 3, "shortest_Å": 1.87, "mean_Å": 1.9}, "Ti": {"count": 4, "shortest_Å": 2.59, "mean_Å": 2.77}}, "charge_e": 1.83, "volume_Å³": 8.9, "moment_μB": 0.0}, "jump_Å": 3.15, "neighbours_left_behind": 8, "other_atoms_that_moved_over_1_Å": ["Ti 1.4"], "band": [[0.0, 0.0], [0.0, 0.26], [0.0, 0.19], [0.5, 0.52], [1.0, 0.92], [1.5, 1.07], [2.0, 0.84], [2.4, 0.73], [2.8, 0.44], [3.1, 0.04]], "other_bands'_tops_eV": ["1.08", "1.19", "1.25", "1.36", "1.66 (unfinished)"], "moved_with_spin": false, "rise_in_the_cell's_pressure_from_start_to_top_GPa": -0.24}}, {"cell": 2, "solution_energy_eV": {"r²SCAN": 0.88, "PBEsol": 0.59, "RPBE": 1.01}, "barrier_eV": {"r²SCAN": 1.02, "PBEsol": 0.98, "RPBE": 1.0}, "top_over_the_element_eV": {"r²SCAN": 1.89, "PBEsol": 1.57, "RPBE": 2.01}, "end_over_start_eV": {"r²SCAN": 0.4, "PBEsol": 0.29, "RPBE": 0.36}, "log10_of_the_hop's_rate_per_s": {"100 °C": {"r²SCAN": -0.8, "PBEsol": -0.4, "RPBE": -0.6, "spread": 0.4}, "400 °C": {"r²SCAN": 5.5, "PBEsol": 5.8, "RPBE": 5.7, "spread": 0.3}}, "in_r²SCAN": {"start's_distance_from_the_void_Å": 0.6, "at_the_start": {"neighbours": {"N": {"count": 1, "shortest_Å": 2.03, "mean_Å": 2.03}, "Ti": {"count": 6, "shortest_Å": 2.52, "mean_Å": 2.87}}, "charge_e": -0.31, "volume_Å³": 21.6, "moment_μB": 0.0}, "host_atoms_displaced_over_1_Å_at_the_start": {}, "rise_in_the_cell's_pressure_on_insertion_GPa": 1.41, "estimated_change_at_a_relaxed_volume_eV": {"solution_energy": -0.05, "barrier": -0.02}, "at_the_top": {"neighbours": {"N": {"count": 1, "shortest_Å": 1.85, "mean_Å": 1.85}, "Ti": {"count": 4, "shortest_Å": 2.42, "mean_Å": 2.67}}, "charge_e": 0.17, "volume_Å³": 19.3, "moment_μB": 0.0}, "moving_most_across_the_top": "the guest", "at_the_end": {"neighbours": {"N": {"count": 2, "shortest_Å": 1.88, "mean_Å": 1.92}, "Ti": {"count": 6, "shortest_Å": 2.45, "mean_Å": 2.88}}, "charge_e": 0.55, "volume_Å³": 15.7, "moment_μB": 0.0}, "jump_Å": 2.01, "neighbours_left_behind": 3, "other_atoms_that_moved_over_1_Å": [], "band": [[0.0, 0.0], [0.2, 0.07], [0.4, 0.28], [0.8, 0.75], [1.2, 1.04], [1.6, 0.66], [1.8, 0.54], [2.0, 0.46]], "other_bands'_tops_eV": ["3.80 (unfinished)"], "moved_with_spin": false, "rise_in_the_cell's_pressure_from_start_to_top_GPa": 0.2}}, {"cell": 2, "solution_energy_eV": {"r²SCAN": 1.41, "PBEsol": 0.68, "RPBE": 1.48}, "barrier_eV": {"r²SCAN": 0.97, "PBEsol": 0.91, "RPBE": 0.92}, "top_over_the_element_eV": {"r²SCAN": 2.39, "PBEsol": 1.59, "RPBE": 2.4}, "end_over_start_eV": {"r²SCAN": 0.58, "PBEsol": 0.65, "RPBE": 0.49}, "log10_of_the_hop's_rate_per_s": {"100 °C": {"r²SCAN": -0.2, "PBEsol": 0.6, "RPBE": 0.5, "spread": 0.8}, "400 °C": {"r²SCAN": 5.9, "PBEsol": 6.3, "RPBE": 6.3, "spread": 0.4}}, "in_r²SCAN": {"start's_distance_from_the_void_Å": 0.8, "at_the_start": {"neighbours": {"N": {"count": 2, "shortest_Å": 1.92, "mean_Å": 1.94}, "Ti": {"count": 5, "shortest_Å": 2.87, "mean_Å": 3.0}}, "charge_e": 0.86, "volume_Å³": 16.4, "moment_μB": 0.0}, "host_atoms_displaced_over_1_Å_at_the_start": {}, "rise_in_the_cell's_pressure_on_insertion_GPa": 0.19, "estimated_change_at_a_relaxed_volume_eV": {"solution_energy": 0.0, "barrier": 0.0}, "at_the_top": {"neighbours": {"N": {"count": 3, "shortest_Å": 1.98, "mean_Å": 2.09}, "Ti": {"count": 4, "shortest_Å": 2.58, "mean_Å": 2.95}}, "charge_e": 0.95, "volume_Å³": 16.1, "moment_μB": 0.0}, "moving_most_across_the_top": "the guest", "at_the_end": {"neighbours": {"N": {"count": 1, "shortest_Å": 1.96, "mean_Å": 1.96}, "Ti": {"count": 3, "shortest_Å": 2.54, "mean_Å": 2.65}}, "charge_e": 0.55, "volume_Å³": 16.9, "moment_μB": 0.0, "cell's_moment_μB": 0.3}, "jump_Å": 2.43, "neighbours_left_behind": 6, "other_atoms_that_moved_over_1_Å": [], "band": [[0.0, 0.0], [0.2, 0.08], [0.6, 0.52], [1.1, 0.96], [1.7, 0.78], [2.1, 0.75], [2.4, 0.61]], "other_bands'_tops_eV": ["1.15 (unfinished)", "1.15 (unfinished)", "1.15 (unfinished)", "3.83 (unfinished)"], "moved_with_spin": false, "rise_in_the_cell's_pressure_from_start_to_top_GPa": 0.14}}, {"cell": 3, "solution_energy_eV": {"r²SCAN": 1.05, "PBEsol": 0.51, "RPBE": 1.46}, "barrier_eV": {"r²SCAN": 1.52, "PBEsol": 1.25, "RPBE": 1.25}, "top_over_the_element_eV": {"r²SCAN": 2.57, "PBEsol": 1.76, "RPBE": 2.71}, "end_over_start_eV": {"r²SCAN": 0.56, "PBEsol": 0.14, "RPBE": 0.17}, "log10_of_the_hop's_rate_per_s": {"100 °C": {"r²SCAN": -7.6, "PBEsol": -4.0, "RPBE": -4.0, "spread": 3.6}, "400 °C": {"r²SCAN": 1.8, "PBEsol": 3.8, "RPBE": 3.8, "spread": 2.0}}, "host_settled_by_eV": {"r²SCAN": 0.08}, "in_r²SCAN": {"start's_distance_from_the_void_Å": 1.3, "at_the_start": {"neighbours": {"C": {"count": 1, "shortest_Å": 2.15, "mean_Å": 2.15}, "Ti": {"count": 5, "shortest_Å": 2.67, "mean_Å": 2.81}}, "charge_e": -0.7, "volume_Å³": 24.8, "moment_μB": 0.0, "atoms_near": "C 1.98 -0.73 -0.40; Ti -0.23 2.66 -0.16; Ti 0.22 -2.19 -1.55; Ti 2.30 0.38 1.39; Ti -0.45 0.93 -2.59; N 2.10 -1.12 -1.71; N -1.75 2.11 -1.36; N -1.50 -2.62 -0.55; N -1.41 2.24 1.64; Ti -1.90 0.23 2.53; N 0.90 2.44 -2.07; Ti -3.01 -1.46 0.11; N 1.78 -1.05 2.72; N -1.88 -1.87 2.20; N -3.32 0.23 1.11; Ti 2.12 -2.55 1.23; Ti -3.03 1.92 0.12"}, "host_atoms_displaced_over_1_Å_at_the_start": {"N": 2, "Ti": 1}, "rise_in_the_cell's_pressure_on_insertion_GPa": -0.77, "estimated_change_at_a_relaxed_volume_eV": {"solution_energy": 0.04, "barrier": -0.02}, "at_the_top": {"neighbours": {"N": {"count": 1, "shortest_Å": 1.93, "mean_Å": 1.93}, "Ti": {"count": 4, "shortest_Å": 2.59, "mean_Å": 2.79}}, "charge_e": 0.01, "volume_Å³": 20.9, "moment_μB": 0.0, "atoms_near": "N -0.24 -1.89 -0.33; Ti -2.54 -0.30 0.40; Ti 1.52 -1.64 -1.45; Ti 1.10 1.37 -2.01; N -0.78 -1.06 2.54; C 2.86 0.34 -0.06; N -0.38 0.31 -2.99; N -0.55 2.82 -1.02; N 2.73 0.15 -1.38; N -2.41 1.12 1.70; Ti -0.03 -2.96 1.28; Ti -1.84 2.66 0.53; Ti -1.70 -1.12 -2.58; Ti -0.96 0.93 3.02; N -3.15 -0.47 -1.39; N -0.28 2.97 1.92"}, "moving_most_across_the_top": "Ti, 2.6 Å from the guest", "at_the_end": {"neighbours": {"N": {"count": 2, "shortest_Å": 1.87, "mean_Å": 1.92}, "Ti": {"count": 6, "shortest_Å": 2.69, "mean_Å": 3.03}}, "charge_e": 0.86, "volume_Å³": 17.1, "moment_μB": 0.0}, "jump_Å": 2.19, "neighbours_left_behind": 4, "other_atoms_that_moved_over_1_Å": ["Ti 1.8", "N 1.7", "C 1.1"], "band": [[0.0, 0.0], [0.1, 0.11], [0.3, 0.11], [0.3, 0.15], [0.4, 0.24], [0.9, 0.81], [1.3, 1.45], [1.9, 0.7], [1.9, 0.66], [2.1, 0.57], [2.2, 0.5]], "other_bands'_tops_eV": ["2.35", "1.92 (unfinished)", "1.94 (unfinished)", "2.42 (unfinished)"], "moved_with_spin": false, "rise_in_the_cell's_pressure_from_start_to_top_GPa": 0.54}}, {"cell": 3, "solution_energy_eV": {"r²SCAN": 2.02, "PBEsol": 1.41, "RPBE": 2.03}, "barrier_eV": {"r²SCAN": 1.16, "PBEsol": 1.11, "RPBE": 1.06}, "top_over_the_element_eV": {"r²SCAN": 3.19, "PBEsol": 2.51, "RPBE": 3.09}, "end_over_start_eV": {"r²SCAN": 0.53, "PBEsol": 0.51, "RPBE": 0.55}, "log10_of_the_hop's_rate_per_s": {"100 °C": {"r²SCAN": -2.8, "PBEsol": -2.1, "RPBE": -1.4, "spread": 1.4}, "400 °C": {"r²SCAN": 4.5, "PBEsol": 4.9, "RPBE": 5.2, "spread": 0.7}}, "in_r²SCAN": {"start's_distance_from_the_void_Å": 0.3, "at_the_start": {"neighbours": {"N": {"count": 2, "shortest_Å": 2.15, "mean_Å": 2.23}, "Ti": {"count": 7, "shortest_Å": 2.54, "mean_Å": 2.76}}, "charge_e": -0.31, "volume_Å³": 18.1, "moment_μB": 0.0}, "host_atoms_displaced_over_1_Å_at_the_start": {}, "rise_in_the_cell's_pressure_on_insertion_GPa": 0.77, "estimated_change_at_a_relaxed_volume_eV": {"solution_energy": -0.01, "barrier": -0.01}, "at_the_top": {"neighbours": {"N": {"count": 2, "shortest_Å": 1.91, "mean_Å": 1.97}, "Ti": {"count": 6, "shortest_Å": 2.58, "mean_Å": 2.91}}, "charge_e": 0.47, "volume_Å³": 16.7, "moment_μB": 0.0}, "moving_most_across_the_top": "Ti, 2.8 Å from the guest", "at_the_end": {"neighbours": {"N": {"count": 3, "shortest_Å": 1.88, "mean_Å": 1.93}, "Ti": {"count": 5, "shortest_Å": 2.58, "mean_Å": 2.87}}, "charge_e": 1.08, "volume_Å³": 14.0, "moment_μB": 0.0}, "jump_Å": 2.04, "neighbours_left_behind": 6, "other_atoms_that_moved_over_1_Å": ["Ti 1.4"], "band": [[0.0, 0.0], [0.8, 0.67], [1.4, 0.91], [1.4, 1.09], [1.5, 1.0], [1.8, 1.02], [2.0, 0.52]], "other_bands'_tops_eV": ["2.01", "2.24 (unfinished)", "2.31 (unfinished)", "3.61 (unfinished)"], "proposed_paths_that_gave_no_band": 1, "moved_with_spin": false, "rise_in_the_cell's_pressure_from_start_to_top_GPa": 0.32}}], "run_times": ["a search for paths on the learned potential PET-MAD-S 1.6 (121 atoms): 4,430 s on 16 vCPUs (AMD EPYC).", "r²SCAN relaxations and elastic bands in our DFT code, for a guest in a void, 6 runs (121 atoms): 345 to 3,051 s each on 16 vCPUs (AMD EPYC 9755, Intel Xeon, Intel Xeon 6975P-C).", "searches for saddles and their ends with a learned potential, and not DFT, 6 runs (121 atoms): 58 to 210 s each on one shared H100.", "r²SCAN relaxations and elastic bands in our DFT code, for a guest in a void, 7 runs (121 atoms): 21 to 65 s each on one H100.", "searches for lower electronic states, and single points in r²SCAN, PBEsol and RPBE, in our DFT code, 8 runs (120 to 121 atoms): 27 to 110 s each on one H100.", "a search for paths on the learned potential PET-MAD-S 1.6 (121 atoms): 3,343 s on 4 vCPUs (AMD EPYC).", "r²SCAN relaxation of an element's crystal in our DFT code (2 atoms): 7 s on 8 vCPUs (AMD EPYC).", "PBEsol relaxation of an element's crystal in our DFT code (2 atoms): 6 s on 8 vCPUs (AMD EPYC).", "RPBE relaxation of an element's crystal in our DFT code (2 atoms): 7 s on 8 vCPUs (AMD EPYC).", "searches for lower electronic states, and single points in r²SCAN, PBEsol and RPBE, in our DFT code, 3 runs (120 atoms): 31 to 37 s each on one H200."]}